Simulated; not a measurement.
{"film": "amorphous In–Ga–Zn oxide (In:Ga:Zn = 5:1:6)", "defect": "two H in an oxygen vacancy", "method": "Plane-wave PAW DFT in VASP 6.6.1, with the potentials In_d, Ga_d_GW, Zn, O and H, at 450 eV, in a periodic amorphous cell of about 72 metal atoms, made self-consistent at the one k-point (¼, ¼, ¼). Each run begins with a rough one in PBEsol, which in a charged cell gives a BRMIX warning, as it starts from neutral atoms. Every run is a single point at a structure that r²SCAN relaxed in our DFT code, in a cell that a learned potential had quenched. A defect's structure is a minimum from a search about one site. It needn't be the lowest there, nor its charge the stable one. The cell has one defect for about 100 O, and a uniform background cancels any charge. Its O are matched to the perfect film's by the least movement, which also names any vacant site, and a distance from the defect is from the nearest of that site and its H. r²SCAN and LAK are meta-GGAs, and HSE06 is a screened hybrid. A quadrupole coupling, as NMR sees it, is C_Q = eQV_zz/h, where V_zz is the largest principal value in size of the electric field gradient at the nucleus, with the atoms at rest and no spin. η is that tensor's asymmetry, from 0 to 1, and near 1 the sign of C_Q means little. Q is 2.85783 for ²H, −25.58 for ¹⁷O, 772 for ¹¹⁵In, 107 for ⁷¹Ga and 122 for ⁶⁷Zn, in mb (Pyykkö, Mol. Phys. 116, 1328, 2018), the last good to 8%. The cores are frozen, so their polarisation is left out. The atoms described are any H, any hydroxyl's O, the nearest metal to any H on metal and, where electrons are trapped, the nearby metal or pair of metals whose spheres gain most s electrons in r²SCAN. Beside an H, those must also match the metals that hold the electrons in our DFT code. If that leaves no O or no metal, the most changed one is added, which is that within 4 Å whose 1s level the defect moves most, up or down. In, Ga and Zn count as bonded to O within 2.65, 2.35 and 2.5 Å, and to H within 2.45, 2.2 and 2.25, and H to O within 1.3.", "film's_making": "The film is modelled by 7 cubic, periodic and stoichiometric cells of 162 atoms, with no surface and no hydrogen of their own. A learned potential cooled each from a melt, at 10 K/ps from 1,900 to 700 K, at no pressure. 1 more of this film's cells was dropped for beginning to crystallise. r²SCAN relaxed the cells to zero pressure, though a cube keeps a shear stress of about 1 GPa, and aged them: it put a vacancy (neutral, and +2) or a proton at each O, or a hydride beside each metal atom, relaxed, undid that and relaxed again, and kept any form that was over 0.04 eV lower with no O–O or metal–metal bond. A wider search can still find lower ones. A sputtered or ALD film isn't made so, and its structure may differ.", "known_errors": "Against PySCF's r²SCAN with all electrons in 11 small molecules, the gradients at In, Ga and Zn were on average 10 to 12% too small with the usual potentials, and 2 to 4% with semicore ones, which free the next s and p shells. With either they were about 4% too small at O, and 3% too large at H. In four cells of amorphous InGaZnO₄, semicore potentials raised In's by 10%, Ga's by 9% and Zn's by 4%. No value here is corrected for that. In five defects' cells with the usual potentials, a cutoff of 600 eV or four k-points moved an element's in r²SCAN by under 1% on average. No larger cell was tried, and no second code has repeated a film.", "lab_check": "Against seven measured couplings of Zn, Ga and O in crystalline oxides and hydroxides, r²SCAN's median miss was 20%, which misses our bar of 15%, LAK's 20% and HSE06's 18%. r²SCAN's were 20 to 26% too small at three Ga, 43% at the one Zn, and up to 17% too large at three O. With semicore potentials, which we tried afterwards, its median miss was 18%. We found none at In or H, or in a film.", "series": "Quadrupole couplings: pairs of H in oxygen vacancies in amorphous In–Ga–Zn oxide (In:Ga:Zn = 5:1:6)", "cell": {"name": "cell 6, site 130", "atoms_with_no_defect": "In30 Ga6 Zn36 O90", "side_Å": 12.75, "film's_density_g/cm³": 6.14}, "charge": "+2", "hydrogen_is": "one H on metal and a hydroxyl", "metals_about_the_vacant_site_in_the_perfect_film": "InZn2", "atoms_within_4_Å_of_the_defect_or_described_below,_by_their_numbers_in_this_cell,_xyz_in_Å": "the vacant site: 0.43 -0.41 0.33; H 161: 0.00 0.00 0.00; H 162: 2.53 0.05 0.82; O 118: 3.01 -0.33 0.07; Zn 68: 0.39 1.52 0.56; Zn 56: -1.39 -0.99 -0.36; In 15: 1.70 -1.73 -0.95; O 137: 1.36 1.31 2.24; O 107: 4.70 0.20 2.14; O 126: -0.37 -2.13 -1.51; O 78: 1.87 2.29 -0.47; O 150: -1.24 -2.40 1.14; Zn 39: 2.73 1.00 -1.73; Zn 61: 0.81 -2.30 2.28; In 14: 5.11 0.77 0.12; O 146: 1.47 -3.07 0.61; In 27: 3.13 1.31 3.34; O 149: -1.09 2.75 0.11; O 101: -3.07 -0.18 -0.02; Zn 45: -1.64 -1.04 2.52; Zn 65: -2.60 1.59 0.76; In 24: 4.33 -1.96 2.48; O 95: -1.86 0.91 2.42; Zn 49: 2.67 3.27 1.04; O 136: 2.49 -1.98 3.35; O 105: -0.07 -1.12 3.62; O 159: 2.15 -0.63 -2.63; O 153: 4.61 1.28 -1.87; O 119: 3.98 2.97 2.45; In 7: -0.31 -3.98 -0.18; In 25: -0.14 1.04 3.82; O 135: 4.95 -2.99 0.85; O 117: -2.60 1.40 -2.67", "nuclei": [{"nucleus": "²H of atom 161", "is": "an H on metal", "neighbours_(and_how_many_O_each_metal_has)": "Zn at 1.66 Å (3 O), Zn at 1.74 Å (3 O); nearest O at 2.64 and 2.93 Å", "C_Q_MHz": {"r²SCAN": 0.067, "LAK": 0.069, "HSE06": 0.07}, "η": {"r²SCAN": 0.31, "LAK": 0.31, "HSE06": 0.3}}, {"nucleus": "²H of atom 162", "is": "a hydroxyl's H", "neighbours_(and_how_many_O_each_metal_has)": "nearest O at 0.973 and 2.23 Å; its O has In at 2.17 Å (5 O), Zn at 2.25 Å (5 O), In at 2.37 Å (5 O)", "C_Q_MHz": {"r²SCAN": 0.277, "LAK": 0.277, "HSE06": 0.279}, "η": {"r²SCAN": 0.06, "LAK": 0.06, "HSE06": 0.06}}, {"nucleus": "¹⁷O of atom 118", "is": "a hydroxyl's O", "neighbours_(and_how_many_O_each_metal_has)": "In at 2.17 Å (5 O), Zn at 2.25 Å (5 O), In at 2.37 Å (5 O); H at 0.973 Å", "from_the_defect_Å": 0.97, "in_the_perfect_film": "In at 2.11 Å (5 O), In at 2.17 Å (5 O), In at 2.20 Å (5 O)", "moved_from_there_Å": 1.12, "in_the_perfect_film_in_r²SCAN": {"C_Q_MHz": 3.68, "η": 0.34}, "C_Q_MHz": {"r²SCAN": -6.11, "LAK": -6.46, "HSE06": -6.09}, "η": {"r²SCAN": 0.92, "LAK": 0.81, "HSE06": 0.97}}, {"nucleus": "⁶⁷Zn of atom 68", "is": "the nearest metal to an H on metal", "neighbours": "O at 1.95, 1.97 and 1.98 Å; H at 1.66 Å; nearest metal Zn at 2.92 Å", "from_the_defect_Å": 1.66, "in_the_perfect_film": "O at 1.90, 1.98, 1.99 and 2.00 Å; nearest metal Zn at 2.75 Å", "moved_from_there_Å": 0.15, "in_the_perfect_film_in_r²SCAN": {"C_Q_MHz": -12.9, "η": 0.78}, "C_Q_MHz": {"r²SCAN": 11.8, "LAK": 11.9, "HSE06": 12.1}, "η": {"r²SCAN": 0.73, "LAK": 0.73, "HSE06": 0.73}}], "other_atoms_within_4_Å": {"columns": "the atom (and its neighbours), its distance from the defect in Å, C_Q in MHz in the perfect film in r²SCAN, the same here in r²SCAN, LAK and HSE06, and η here in r²SCAN", "rows": ["Zn 56 (3 O and 1 H, was 4 O) 1.74 28.1 -30.2 -30.3 -31.6 0.18", "In 15 (5 O) 2.23 207 -316 -316 -335 0.60", "O 137 (In2Zn, was In2Zn2) 2.23 4.47 -4.18 -3.96 4.43 1.00", "O 107 (In4) 2.54 -1.52 -1.97 -1.84 -2.10 0.18", "O 126 (In2Zn2, was InZn3) 2.64 1.13 1.53 -1.48 1.55 0.89", "O 78 (InZn3) 2.66 2.51 -2.05 -1.97 -2.12 0.11", "O 150 (In2Zn3) 2.72 2.65 2.10 1.98 2.25 0.60", "Zn 39 (5 O, was 4 O) 2.73 24.5 15.4 15.8 15.8 0.23", "Zn 61 (5 O) 2.74 -22.5 24.3 24.8 -25.1 0.98", "In 14 (5 O) 2.76 -124 -171 -170 -183 0.54", "O 146 (In2Zn, was In3Zn) 2.87 1.03 2.33 2.14 2.41 0.15", "In 27 (5 O) 2.88 296 283 279 301 0.26", "O 149 (In2Zn2) 2.96 -2.69 2.65 2.47 2.83 0.54", "O 101 (Zn4) 3.08 -2.14 -2.08 -2.02 -2.11 0.48", "Zn 45 (4 O) 3.08 26.3 22.4 22.8 22.8 0.41", "Zn 65 (4 O) 3.14 29.6 29.4 29.8 29.5 0.40", "In 24 (5 O) 3.17 43 249 248 263 0.91", "O 95 (In2Zn2) 3.18 1.52 1.84 1.73 1.96 0.74", "Zn 49 (4 O, was 5 O) 3.22 14.0 -17.2 -17.6 -18.1 0.86", "O 136 (In3Zn) 3.25 2.83 3.08 2.86 3.23 0.36", "O 105 (InZn3) 3.40 1.63 2.08 1.95 2.20 0.29", "O 159 (In2Zn2) 3.43 -3.27 -2.92 -2.78 -3.08 0.79", "O 153 (InZn2) 3.62 3.47 4.16 3.90 4.38 0.66", "O 119 (InZn2, was In2Zn2) 3.64 6.41 6.00 5.62 6.24 0.14", "In 7 (6 O) 3.68 -63 -76 -75 -81 0.64", "In 25 (6 O) 3.82 137 107 106 113 0.46", "O 135 (In3, was In4) 3.89 3.51 3.58 3.27 3.83 0.85", "O 117 (InZn3) 3.98 -1.73 -1.54 -1.40 -1.57 0.62"]}, "run_times": ["r²SCAN ground state, with core levels and field gradients, in VASP, 2 runs (162 to 163 atoms): 634 to 791 s each on 16 vCPUs (AMD EPYC, Intel Xeon).", "LAK ground state, with core levels and field gradients, in VASP (163 atoms): 849 s on 16 vCPUs (AMD EPYC).", "HSE06 ground state, with core levels and field gradients, in VASP (163 atoms): 2,418 s on 16 vCPUs (AMD EPYC)."]}